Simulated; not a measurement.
{"formula": "CsInSb", "space_group": "C2/m", "property": "relaxed structure and formation energy", "method": {"name": "r²SCAN+rVV10", "program": "dft"}, "notes": ["A learned potential took the relaxation's first steps, and DFT finished it. No distortion of lower symmetry was looked for, except any that an order of spins or orbitals brings, so the crystal may be unstable against one.", "The values with spin–orbit coupling rest on a further run, with no atom moved. All the others leave it out.", "The hull is built from a list of measured and predicted phases of these elements, in the same method. Most of those were relaxed by a learned potential and then loosely by DFT, which in a few left the potential's cell as it was.", "The formation energy is relative to bcc Cs, fcc In and rhombohedral Sb."], "caution": "Some of these results are doubtful; see the notes after them.", "structure": {"cell": {"a": 12.305, "b": 4.667, "c": 9.224, "beta": 122.09}, "sites": [["Cs", "4i", 0.0683, 0, 0.3566], ["In", "4i", 0.3635, 0, 0.9588], ["Sb", "4i", 0.2947, 0, 0.2214]], "relaxed_in": "r²SCAN+rVV10", "before_relaxation": {"source": "a guess, made by putting other elements into another crystal's structure, and relaxing or resizing it with learned potentials", "space_group": "C2/m", "cell": {"a": 12.254, "b": 4.748, "c": 9.337, "beta": 122.21}, "sites": [["Cs", "4i", 0.0685, 0, 0.3571], ["In", "4i", 0.3628, 0, 0.9576], ["Sb", "4i", 0.2929, 0, 0.2162]]}}, "values": {"formation_energy_eV_per_atom": -0.546, "energy_above_hull_meV_per_atom": 0, "cohesive_energy_eV_per_atom": 2.62, "band_gap_eV": 0.41, "gap_is_direct": false, "least_direct_gap_eV": 0.62, "density_g_per_cm3": 5.47, "volume_Å3_per_atom": 37.4, "magnetic_order": "none", "formation_energy_with_spin_orbit_eV_per_atom": -0.548, "band_gap_with_spin_orbit_eV": 0.35, "least_direct_gap_with_spin_orbit_eV": 0.55, "dimensions_of_bonding": 3, "is_polar": false, "nearest_neighbours_Å": {"In–Sb": 2.93, "Cs–Sb": 3.61}, "neighbours": {"Cs": "5 Sb (1 at 3.61, 2 at 3.72 and 2 at 4.06 Å), 5 Cs (1 at 3.81, 2 at 4.46 and 2 at 4.67 Å) and 5 In (2 at 3.93, 2 at 4.15 and 1 at 4.50 Å) [1 more Sb at 4.80 Å]", "In": "3 Sb (2 at 2.93 and 1 at 2.96 Å), 1 In at 3.03 Å and 4 Cs (2 at 3.93 and 2 at 4.15 Å) [2 more In at 4.01 Å]", "Sb": "3 In (2 at 2.93 and 1 at 2.96 Å) and 5 Cs (1 at 3.61, 2 at 3.72 and 2 at 4.06 Å) [1 more Cs at 4.80 Å]"}, "lowest_mixture_of_other_formulas": [{"formula": "Cs2In2Sb3", "space_group": "P2_1/c", "share_of_atoms": 0.583, "formation_energy_eV_per_atom": -0.527, "structure_is_from": "the Materials Project"}, {"formula": "Cs3InSb2", "space_group": "Ibam", "share_of_atoms": 0.25, "formation_energy_eV_per_atom": -0.61, "structure_is_from": "OQMD"}, {"formula": "CsIn3", "space_group": "I-4m2", "share_of_atoms": 0.167, "formation_energy_eV_per_atom": -0.278, "structure_is_from": "the Materials Project"}], "energy_above_that_mixture_meV_per_atom": -40}, "notes_on_the_results": {"notes": ["With a gap as narrow as this crystal's, r²SCAN+rVV10 can put the wrong valley lowest, as it does in Ge.", "Learned potentials relaxed some other structures of this formula and put them higher, and DFT didn't calculate them, so one may still be lower. The nearest is in space group P4/nmm, and is estimated to lie about 55 meV per atom higher.", "The relaxed crystal is itself among the listed phases, one built by analogy with a form of RbInSb.", "No moments survive from a start with parallel spins.", "The band gap is indirect, from a point near k = (1, 0.09, −0.5) to a point near k = (0.65, 0, −0.19). At their nearest, the two edges' k-points lie 0.26 Å⁻¹ apart. The least direct gap lies at a point near k = (0.73, 0, −0.23). Here k is in the reciprocal axes of the conventional cell.", "In r²SCAN+rVV10, a gap as narrow as this crystal's is often half the real one, or less."], "on_the_method": {"known_error": "On compounds with a large volume per atom in our tests, it missed measured formation enthalpies by 0.06 eV per atom and volumes by 1.7% on average. Its competing phases and elements may have used any of our builds. Put on one zero, their energies agreed within 0.13 meV per atom in nine of ten, but about one magnetic run in fifty ended in another state."}}, "run_times": {"relaxation_and_ground_state": ["The learned potential PET-MAD, first guess at the structure, which DFT may not use (6 atoms): 13 s on 4 vCPUs (AMD EPYC).", "r²SCAN+rVV10 single point, 2 runs (6 atoms): 7 s (60 k-points) and 10 s (48 k-points, spin-polarised) on 4 vCPUs (Intel Xeon).", "r²SCAN+rVV10 relaxation, 2 runs (6 atoms): 13 s (72 k-points, 8 steps) and 16 s (180 k-points, 7 steps) on 16 vCPUs (AMD EPYC).", "r²SCAN+rVV10 single point with band energies (6 atoms, 108 k-points, bands at 180 k-points): 7 s on 16 vCPUs (AMD EPYC).", "r²SCAN+rVV10 single point with band energies, 2 runs (6 atoms, 108 k-points): 13 s (bands at 37 k-points) and 34 s (bands at 25 k-points) on 4 vCPUs (Intel Xeon).", "r²SCAN+rVV10+SOC single point with band energies (6 atoms, 60 k-points, bands at 15 k-points): 6 s on 16 vCPUs (AMD EPYC).", "Together these used 16 vCPU-minutes."]}}